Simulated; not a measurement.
{"formula": "TiGe", "space_group": "Pnma", "property": "Bader charges", "method": {"name": "r²SCAN, with Bader's analysis of the density", "program": "our DFT code", "known_error": "In our tests on over 100 crystals, our DFT code's and VASP's mean charges of an element differed by 0.01 e in the median, and by about 0.3 e at most, in perchlorates, where our DFT code's match a calculation with all the electrons."}, "notes": ["A Bader charge is not an oxidation state: in a salt it's usually smaller, and in an alloy it also counts how the atoms share the space.", "Our own script averages the atoms' charges, and gives any maximum of the density on a bond between two like atoms of a non-metal or metalloid to those atoms.", "Electrons between the atoms, as in an electride, count as an atom's unless the density has a maximum there."], "values": {"mean_charges_e": {"Ti": 1.26, "Ge": -1.26}, "mean_basin_volumes_Å3": {"Ti": 11.1, "Ge": 20.7}}, "structure": {"cell": {"a": 6.689, "b": 3.732, "c": 5.108}, "sites": [["Ti", "4c", 0.1772, 0.25, 0.1341], ["Ge", "4c", 0.0503, 0.25, 0.6594]], "relaxed_in": "r²SCAN", "starting_structure": "a calculated one, made by putting other elements into a structure from the Materials Project or the Crystallography Open Database and relaxing it with the learned potential PET-OMat"}, "ground_state": {"method": "r²SCAN", "program": "our DFT code", "energy_above_hull_meV_per_atom": 35, "magnetic_order": "none"}, "run_times": {"this_property": ["Our DFT code, r²SCAN single point with Bader charges (8 atoms, 700 k-points): 37 s on 4 vCPUs (AMD EPYC)."]}}